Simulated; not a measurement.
{"formula": "Y4SbS2", "space_group": "Cmcm", "property": "optical response and colour of a metal", "method": {"name": "r²SCAN", "program": "dft", "known_error": "In our tests on 21 metals, its reflectance near 633 nm missed the measured one by 4 percentage points in the median, but by 19 to 28 in copper, TiN and AuAl₂, and in an earlier test by 38 in VN."}, "notes": ["The spectrum is that of independent particles, without local fields or spin–orbit coupling. The free electrons' damping isn't calculated, but taken as 0.1 eV. The transitions between bands are smeared by 0.1 eV, and their lifetimes, which would smooth peaks and dips, are left out.", "A reflectance is a flat surface's at normal incidence, and the colour is that of its mirror reflection in daylight. They and ε are means over polarisations. The film is free-standing and has that mean ε, and the sunlight is AM1.5G. The sphere is far smaller than the wavelength, and a value for a range is a mean over photon energy. The dip is the lowest clear local minimum from 390 to 750 nm, and its place is only rough.", "The lowest plasmon is taken as the first energy at which ε₁ rises through zero with an ε₂ under 2, or under 5 if that zero is sharp. The strongest peak of energy loss can lie far higher. Over 8 eV ε₁ often grazes zero, so the plasmon can be many eV wide, and another zero could have counted. Its energy hasn't been tested against measurement."], "structure": {"cell": {"a": 4.055, "b": 12.889, "c": 13.283}, "sites": [["Y", "4a", 0, 0, 0], ["Y", "4c", 0, 0.4339, 0.25], ["Y", "8f", 0, 0.2653, 0.6152], ["Sb", "4c", 0, 0.1103, 0.25], ["S", "8f", 0, 0.3675, 0.0596]], "relaxed_in": "r²SCAN", "starting_structure": "a calculated one from the Alexandria database"}, "values": {"unscreened_plasma_energy_of_free_electrons_eV": 2.2, "least_unscreened_plasma_energy_over_polarisations_eV": 1.85, "polarisation_of_plasmon_and_onset": "along a", "lowest_plasmon_eV": 15.09, "interband_onset_eV": null, "reflectance_percent": {"450 nm": 32, "550 nm": 40, "633 nm": 46, "650 nm": 47}, "permittivity_at_633_nm": {"ε1": -1.1, "ε2": 10}, "dip_in_reflectance": {"wavelength_nm": 420, "reflectance_percent": 28}, "interband_ε2": {"0.5 eV": 50, "0.75 eV": 47, "1 eV": 28, "1.25 eV": 18, "1.5 eV": 13, "2 eV": 9.9, "3 eV": 6.3, "5 eV": 6.6}, "plasmonic_quality_−ε1/ε2_at_633_nm": 0.1, "colour_CIELAB": {"L*": 70, "a*": 1, "b*": 11, "C*": 11}, "sunlight_absorbed_by_an_opaque_piece_percent": 51, "daylight_through_a_10_nm_film_percent": 44, "width_of_hyperbolic_range_eV": 0.0, "absorption_of_a_small_sphere_in_water_um2_per_um3": {"400 to 700 nm": 24, "700 to 1350 nm": 8.5}, "mean_interband_ε2_from_800_to_2500_nm": 31}, "ground_state": {"method": "r²SCAN", "program": "dft", "energy_above_hull_meV_per_atom": 10, "magnetic_order": "none"}, "notes_on_the_results": {"notes": ["The free electrons' plasma energy is 2.20 eV (2.6 along a, 2.1 along b and 1.8 along c). The plasmon is given for light polarised along a, where the crystal conducts best. That polarisation's ε₁ first rises through zero at 0.33 eV, but with an ε₂ of 57 that is too damped to count as a plasmon. The lowest zero that is sharp, or has little loss, is the plasmon at 15.09 eV.", "Up to 8 eV, the mean ε₂ of the transitions between bands has a local peak of 8.1 at 3.4 eV. For light polarised along a, the ε₂ of the transitions between bands is already over 1 at 0.3 eV, the lowest energy that is looked at, so no onset is given. A clear window, in which it stays under 1 just above the plasmon, is looked for only where the plasmon lies under 5 eV.", "At 633 nm, by axis, ε is −3.1 + 9.3i along a, −1.4 + 10i along b and 1.3 + 11i along c. Depending on the polarisation, it reflects 49% along a, 46% along b and 42% along c, a contrast of 7 points.", "Between 0.5 and 5 eV, a small sphere of it in water absorbs with its most prominent peak at 2.73 eV, where its cross-section for each volume is 30 μm² per μm³ and ε is 0.59 + 6.7i for the polarisation that absorbs most. By 5 eV that cross-section has risen further, to 52. The sphere's plasmon needs ε₁ near −3.5 and a small ε₂.", "From 0.63 eV to 2.44 eV, ε₁ is negative for one polarisation and positive for another, and that is the widest of several such stretches. But to count as hyperbolic it has to be larger in size than ε₂ in both, and no such range is 0.05 eV wide. Within that stretch it comes nearest at 1.40 eV, where ε is −7.6 + 13i along a, −6.3 + 14i along b and 4.0 + 17i along c."]}, "run_times": {"this_property": ["r²SCAN single point with independent-particle optics (14 atoms, 192 k-points, 208 bands, k·p interpolation between the k-points): 3.4 min on 4 vCPUs (AMD EPYC)."]}}